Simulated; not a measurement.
{"formula": "SrHfS3", "space_group": "C2/m", "property": "Bader charges", "method": {"name": "r²SCAN, with Bader's analysis of the density", "program": "our DFT code", "known_error": "In our tests on over 100 crystals, our DFT code's and VASP's mean charges of an element differed by 0.01 e in the median, and by about 0.3 e at most, in perchlorates, where our DFT code's match a calculation with all the electrons."}, "notes": ["Sites are numbered by element in the order of the structure's list, and are given only where an element's atoms differ by 0.05 e or more.", "A Bader charge is not an oxidation state: in a salt it's usually smaller, and in an alloy it also counts how the atoms share the space.", "Our own script averages the atoms' charges, and gives any maximum of the density on a bond between two like atoms of a non-metal or metalloid to those atoms.", "The values leave out spin–orbit coupling.", "The remaining notes are on the crystal's structure and ground state.", "The gap in r²SCAN is typically 20 to 30% too narrow, by our tests."], "caution": "The crystal's structure or ground state is in some doubt; see the notes after the results.", "structure": {"cell": {"a": 15.053, "b": 3.783, "c": 8.58, "beta": 93.17}, "sites": [["Sr", "4i", 0.1065, 0, 0.4077], ["Hf", "4i", 0.3167, 0, 0.1611], ["S", "4i", 0.1498, 0, 0.0258], ["S", "4i", 0.2487, 0, 0.6739], ["S", "4i", 0.4537, 0, 0.3218]], "relaxed_in": "r²SCAN", "starting_structure": "a calculated one from the Alexandria database"}, "values": {"mean_charges_e": {"Sr": 1.54, "Hf": 2.26, "S": -1.27}, "charges_of_unlike_sites_e": {"S1": -1.21, "S2": -1.3, "S3": -1.29}, "mean_basin_volumes_Å3": {"Sr": 18.4, "Hf": 12.5, "S": 30.1}}, "ground_state": {"method": "r²SCAN", "program": "our DFT code", "energy_above_hull_meV_per_atom": 60, "magnetic_order": "none"}, "notes_on_the_results": {"notes": ["The remaining notes are on the crystal's structure and ground state.", "The crystal lies 60 meV per atom above another structure of this formula, one from OQMD in space group Pnma."]}, "run_times": {"this_property": ["Our DFT code, r²SCAN single point with Bader charges (10 atoms, 200 k-points): 23 s on 4 vCPUs (AMD EPYC)."]}}